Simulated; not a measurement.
{"formula": "NbWSe5", "space_group": "P2_1/m", "property": "relaxed structure and formation energy", "method": {"name": "r²SCAN+rVV10", "program": "dft", "known_error": "On layered crystals in our tests, it missed measured formation enthalpies by 0.08 eV per atom and volumes by 1.9% on average. Its competing phases and elements may have used any of our builds. Put on one zero, their energies agreed within 0.13 meV per atom in nine of ten, but about one magnetic run in fifty ended in another state."}, "notes": ["A learned potential took the relaxation's first steps, and DFT finished it. No distortion of lower symmetry was looked for, except any that an order of spins or orbitals brings, so the crystal may be unstable against one.", "The values with spin–orbit coupling rest on a further run, with no atom moved. All the others leave it out.", "The hull is built from a list of measured and predicted phases of these elements, in the same method. Most of those were relaxed by a learned potential and then loosely by DFT, which in a few left the potential's cell as it was.", "In our tests the cohesive energies of 22 transition metals missed by 0.4 eV per atom on average, and a compound carries its elements' errors in proportion.", "The states at the Fermi level are averaged over about 0.1 eV.", "A label such as Se1 counts that element's sites, in the structure's order.", "The formation energy is relative to bcc Nb, bcc W and trigonal Se.", "Our list of phases has no other structure of this formula, so none was compared."], "values": {"formation_energy_eV_per_atom": -0.659, "energy_above_hull_meV_per_atom": 62, "cohesive_energy_eV_per_atom": 4.76, "band_gap_eV": 0.0, "states_at_fermi_level_per_eV_per_atom": 0.17, "unenhanced_sommerfeld_coefficient_mJ_per_K2_per_mol_of_atoms": 0.4, "density_g_per_cm3": 7.24, "volume_Å3_per_atom": 22.02, "magnetic_order": "none", "formation_energy_with_spin_orbit_eV_per_atom": -0.651, "band_gap_with_spin_orbit_eV": 0.0, "states_at_fermi_level_with_spin_orbit_per_eV_per_atom": 0.17, "dimensions_of_bonding": 2, "is_polar": false, "nearest_neighbours_Å": {"Se–Se": 2.33, "W–Se": 2.51, "Nb–Se": 2.63}, "neighbours": {"Nb": "8 Se at 2.63 to 2.78 Å", "W": "6 Se at 2.51 to 2.69 Å and 2 W at 2.80 Å [WSe₆ octahedron, angles 77 to 112°]", "Se1": "2 W at 2.61 Å and 1 Nb at 2.73 Å", "Se2 and Se3": "1 Se at 2.33 Å and 2 Nb at 2.66 Å", "Se4": "3 W (1 at 2.51 and 2 at 2.54 Å)", "Se5": "3 Nb (2 at 2.63 and 1 at 2.78 Å) and 1 W at 2.69 Å"}, "shortest_distances_of_other_pairs_Å": {"Nb–Nb": 3.44}, "lowest_mixture_of_other_formulas": [{"formula": "NbSe3", "space_group": "P2_1/m", "share_of_atoms": 0.571, "formation_energy_eV_per_atom": -0.801, "structure_is_from": "the Materials Project"}, {"formula": "WSe2", "space_group": "P6_3/mmc", "share_of_atoms": 0.429, "formation_energy_eV_per_atom": -0.614, "structure_is_from": "the Materials Project"}], "energy_above_that_mixture_meV_per_atom": 62}, "structure": {"cell": {"a": 9.475, "b": 3.441, "c": 10.24, "beta": 112.61}, "sites": [["Nb", "2e", 0.2161, 0.25, 0.135], ["W", "2e", 0.9623, 0.25, 0.5898], ["Se", "2e", 0.2455, 0.25, 0.4106], ["Se", "2e", 0.5566, 0.25, 0.7434], ["Se", "2e", 0.6625, 0.25, 0.9899], ["Se", "2e", 0.8249, 0.25, 0.3262], ["Se", "2e", 0.9927, 0.25, 0.8623]], "relaxed_in": "r²SCAN+rVV10", "before_relaxation": {"source": "a guess, made by putting other elements into another crystal's structure, and relaxing or resizing it with learned potentials", "space_group": "P2_1/m", "cell": {"a": 9.814, "b": 3.471, "c": 10.229, "beta": 111.76}, "sites": [["Nb", "2e", 0.2103, 0.25, 0.1319], ["W", "2e", 0.9638, 0.25, 0.5904], ["Se", "2e", 0.2371, 0.25, 0.4066], ["Se", "2e", 0.5715, 0.25, 0.7509], ["Se", "2e", 0.6733, 0.25, 0.9948], ["Se", "2e", 0.8321, 0.25, 0.3293], ["Se", "2e", 0.991, 0.25, 0.8622]]}}, "notes_on_the_results": {"notes": ["Through its 8 Se, Nb shares faces with 2 Nb, edges with 2 Nb and 2 W, and a corner with 1 W. Through its 6 Se, W shares edges with 2 Nb and 4 W, and a corner with 1 Nb.", "The strongest bonds, judged by their lengths, form layers, and the shortest contact between those is Se–Se at 3.55 Å.", "No lower state came from starting with parallel or opposed spins.", "Its electrons could fill whole bands, but these overlap the next by at least 1.75 eV."]}, "run_times": {"relaxation_and_ground_state": ["The learned potential PET-MAD, first guess at the structure, which DFT may not use (14 atoms): 13 s on 4 vCPUs (Intel Xeon).", "r²SCAN+rVV10 single point (14 atoms, 36 k-points, spin-polarised): 49 s on 4 vCPUs (Intel Xeon).", "r²SCAN+rVV10 single point, 11 runs (light settings): from 6 s (14 atoms, 120 k-points) to 37 s (28 atoms, 60 k-points, spin-polarised) on 16 vCPUs (Intel Xeon), summing to 3.8 min.", "r²SCAN+rVV10 relaxation, 2 runs (14 atoms): 28 s (120 k-points, 9 steps) and 39 s (280 k-points, 5 steps) on 16 vCPUs (Intel Xeon).", "r²SCAN+rVV10 single point with band energies (14 atoms, 144 k-points, bands at 223 k-points): 30 s on 16 vCPUs (Intel Xeon).", "r²SCAN+rVV10 single point with density of states (14 atoms, 70 k-points, 560-point k-mesh for the density of states): 14 s on 16 vCPUs (Intel Xeon).", "r²SCAN+rVV10+SOC single point with density of states (14 atoms, 70 k-points, 560-point k-mesh for the density of states): 67 s on 16 vCPUs (Intel Xeon).", "Together these used 1.9 vCPU-hours."]}}